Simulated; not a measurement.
{"formula": "VPd6Te", "space_group": "P4/mmm", "property": "magnetocrystalline anisotropy and orbital moments", "method": {"name": "r²SCAN with spin–orbit coupling, in the projected form, by second variation, summed by tetrahedra", "program": "dft", "known_error": "On 20 ferromagnetic metals in our tests, given their measured structures and orders, it had the measured easy direction for 16 and the anisotropy constant within a factor of two for 10, but another order can reverse its sign. r²SCAN has no unique form for spins that can tilt. On 60 random magnets with small cells, in the DFT code but with smearing, older PAW data and coarser k-meshes, the spin–orbit part in its multicollinear form, which we trust less, differed from the projected form's by a median of 21%, and had the other sign for 6. In the projected form, second variation came within 10% of self-consistent runs for 56 of the 58 of those that had both."}, "notes": ["In the calculated order, spins are opposed in all of the V–V pairs at 3.96 Å and in none at 5.60 Å. The real crystal's pattern can be another.", "The anisotropy is for 0 K, and includes the dipolar energy. We haven't tested the orbital moments against measurements.", "The remaining notes are on the crystal's structure and ground state.", "r²SCAN can give a metal moments that are too large, or that the real one lacks, and can choose the wrong order."], "caution": "The crystal's structure or ground state is in some doubt; see the notes after the results.", "values": {"anisotropy_constant_MJ_per_m3": 0.44, "anisotropy_energy_meV_per_magnetic_atom": 0.35, "easy_axis": "c", "direction_is_clear_of_the_k_point_error": true, "orbital_moments_μB": {"spins along c": {"V": 0.017, "Te": 0.0}, "spins along a": {"V": 0.022, "Te": 0.007}}}, "structure": {"cell": {"a": 3.959, "c": 7.997}, "sites": [["V", "1a", 0, 0, 0], ["Pd", "1c", 0.5, 0.5, 0], ["Pd", "1d", 0.5, 0.5, 0.5], ["Pd", "4i", 0, 0.5, 0.2336], ["Te", "1b", 0, 0, 0.5]], "relaxed_in": "r²SCAN", "starting_structure": "a calculated one from the Alexandria database"}, "ground_state": {"method": "r²SCAN", "program": "dft", "energy_above_hull_meV_per_atom": 54, "magnetic_order": "antiferromagnetic", "kind_of_order_is_decided_in_this_method": false}, "notes_on_the_results": {"notes": ["Spin–orbit coupling is added to the collinear state by second variation. In r²SCAN the spin moments within atomic spheres are V ±1.77, Te ±0.03 μB.", "The easy axis is c. Spins at right angles to it, along a, cost 0.347 meV per magnetic atom more, so K = 0.44 MJ/m³, to within about 0.04 from the k-points and how they are summed.", "In meV per magnetic atom, the energy along a less that along c is made of +0.300 from spin–orbit coupling in second variation with smearing, +0.041 from removing the smearing and +0.006 from the dipolar fields between the atoms (without a sample's shape). Half the change in each element's spin–orbit energy is V −0.046, Pd +0.269, Te +0.060. That splits what two elements cause together equally between them, and would add up to the first part if second order were exact.", "Orbital moments are means over a site's atoms, projected on orthogonalised (Löwdin) atomic orbitals, in second variation, and positive where parallel to the atom's spin.", "The dipolar part is summed over the spin density of the run without spin–orbit coupling. It leaves out each atom's field on itself, taking an atom to be all the points that lie nearest to it. With touching spheres as the atoms, it would be +0.007 meV per magnetic atom, in place of +0.006.", "In its projected form, r²SCAN sees the spin density only along the direction that is being tested, so a tilt of the spins away from that direction has no exchange field.", "The finest k-mesh has 1,960 points. The directions' energies are summed on it by tetrahedra, which have no smearing but converge more slowly with the k-mesh. The density, the spin and orbital moments and the elements' shares have a Gaussian smearing of 0.1 eV. The PAW data and the cutoff, of 429 eV, are the defaults of the DFT code.", "The remaining notes are on the crystal's structure and ground state.", "The magnetic order is undecided, since the lowest states are too close to rank with confidence."]}, "run_times": {"this_property": ["r²SCAN single point (16 atoms, 245 k-points, spin-polarised): 44 s on 8 vCPUs (Intel Xeon).", "NumPy and SciPy, dipolar sum over the spin density: 11 s on 8 vCPUs (Intel Xeon).", "r²SCAN single point with force-theorem magnetic anisotropy, continued from the converged state (16 atoms, 245 k-points, 1,960-point k-mesh for the non-self-consistent bands, spin-polarised): 8.6 min on 8 vCPUs (Intel Xeon).", "Together these used 76 vCPU-minutes."]}}